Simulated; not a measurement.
{"formula": "LaCo2GeSi", "space_group": "I4mm", "property": "magnetic moments under pressure", "method": {"name": "r²SCAN, from cells of slightly less and more volume with the shape and atoms relaxed, at 0 K", "program": "dft", "known_error": "In our tests of r²SCAN on three strongly magnetic metals, the net moment's fall with pressure was within 12% of the measured one in two of them, but three times too small in YFe₂, and in 29 crystals whose d ln m/d ln V was 1 or more, another meta-GGA found no magnetic order in half, and typically differed by a factor of two in the rest."}, "notes": ["The remaining notes are on the crystal's structure and ground state.", "r²SCAN puts the magnetic metals Cr, Fe and Co too low in energy beside many of their compounds, so one that has been made can seem unstable, most of all where that element is among its competing phases.", "r²SCAN can give a metal moments that are too large, or that the real one lacks, and can choose the wrong order."], "caution": "The crystal's structure or ground state is in some doubt; see the notes after the results.", "structure": {"cell": {"a": 4.069, "c": 10.12}, "sites": [["La", "2a", 0, 0, 0], ["Co", "4b", 0, 0.5, 0.2443], ["Ge", "2a", 0, 0, 0.362], ["Si", "2a", 0, 0, 0.6424]], "relaxed_in": "r²SCAN", "starting_structure": "a calculated one from the Open Quantum Materials Database"}, "values": {"log_moment_slope_with_log_volume": 2.56, "hydrostatic_bulk_modulus_GPa": 106}, "ground_state": {"method": "r²SCAN", "program": "dft", "energy_above_hull_meV_per_atom": 1, "magnetic_order": "antiferromagnetic"}, "notes_on_the_results": {"notes": ["With 2% less and more volume (steps of 0.02 in ln V), and the shape and atoms relaxed, in the same magnetic order, the pressure changes by +2.22 and −2.00 GPa, which is a bulk modulus of 106 GPa. Each 1% of volume changes a by 0.26% and c by 0.49%.", "The integral of the spin density's size, which is 0.45 μB per atom, changes by −5.24% when squeezed and by +4.99% when stretched, so d ln m/d ln V is 2.56.", "The remaining notes are on the crystal's structure and ground state.", "In its magnetic order, a distortion strains the crystal by up to 1.2%, which is averaged out in the structure that is given."]}, "run_times": {"this_property": ["r²SCAN relaxation in a fixed cell, 8 runs (10 atoms, 560 k-points, spin-polarised): from 26 s (1 step) to 6.4 min (2 steps) on 16 vCPUs, summing to 14 min."]}}